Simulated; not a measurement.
{"formula": "C24H32N2O4", "space_group": "P-1", "property": "Bader charges", "method": {"name": "r²SCAN+rVV10, with Bader's analysis of the density", "program": "our DFT code", "known_error": "In our tests on over 100 crystals, our DFT code's and VASP's mean charges of an element differed by 0.01 e in the median, and by about 0.3 e at most, in perchlorates, where our DFT code's match a calculation with all the electrons."}, "notes": ["Sites are numbered by element in the order of the structure's list, and are given only where an element's atoms differ by 0.05 e or more.", "A Bader charge is not an oxidation state: in a salt it's usually smaller, and in an alloy it also counts how the atoms share the space.", "Our own script averages the atoms' charges, and gives any maximum of the density on a bond between two like atoms of a non-metal or metalloid to those atoms.", "The remaining notes are on the crystal's structure and ground state.", "In a crystal of molecules, the gap in r²SCAN+rVV10 was typically 35 to 45% narrower than by G₀W₀ in our tests."], "values": {"mean_charges_e": {"C": 0.22, "H": 0.07, "O": -1.18, "N": -1.29}, "charges_of_unlike_sites_e": {"C1": 0.47, "C2": 0.03, "C3": 0.03, "C4": 0.54, "C5": 0.62, "C6": 0.0, "C7": 0.35, "C8": -0.04, "C9": -0.02, "C10": 0.69, "C11": -0.04, "C12": -0.03, "H1": -0.01, "H2": 0.01, "H3": 0.04, "H4": 0.03, "H5": 0.62, "H6": 0.01, "H7": -0.01, "H8": 0.01, "H9": 0.05, "H10": 0.01, "H11": 0.03, "H12": 0.1, "H13": 0.05, "H14": 0.03, "H15": 0.04, "H16": 0.06, "O1": -1.15, "O2": -1.21}, "mean_basin_volumes_Å3": {"C": 9.1, "H": 6.5, "O": 14.4, "N": 15.0}}, "structure": {"cell": {"a": 6.834, "b": 6.809, "c": 11.544, "alpha": 90.24, "beta": 99.54, "gamma": 103.19}, "sites": [["C", "2i", 0.032, 0.2842, 0.4298], ["C", "2i", 0.0943, 0.7884, 0.9289], ["C", "2i", 0.1052, 0.9813, 0.9987], ["C", "2i", 0.1964, 0.0135, 0.6628], ["C", "2i", 0.218, 0.1958, 0.7274], ["C", "2i", 0.2584, 0.3737, 0.4482], ["C", "2i", 0.3027, 0.7502, 0.9224], ["C", "2i", 0.3689, 0.9551, 0.6405], ["C", "2i", 0.4147, 0.3162, 0.7688], ["C", "2i", 0.4367, 0.5042, 0.8339], ["C", "2i", 0.4133, 0.7476, 0.2542], ["C", "2i", 0.4355, 0.9256, 0.3177], ["H", "2i", 0.0059, 0.6597, 0.9693], ["H", "2i", 0.0121, 0.7942, 0.8393], ["H", "2i", 0.0254, 0.7331, 0.4867], ["H", "2i", 0.0524, 0.6224, 0.6265], ["H", "2i", 0.1036, 0.3837, 0.7962], ["H", "2i", 0.1832, 0.9734, 0.089], ["H", "2i", 0.197, 0.1101, 0.9601], ["H", "2i", 0.2929, 0.5261, 0.4877], ["H", "2i", 0.2626, 0.6547, 0.2214], ["H", "2i", 0.3131, 0.3839, 0.3643], ["H", "2i", 0.3413, 0.2824, 0.5058], ["H", "2i", 0.3019, 0.9728, 0.3354], ["H", "2i", 0.3532, 0.8168, 0.5896], ["H", "2i", 0.3871, 0.7445, 1.0114], ["H", "2i", 0.3933, 0.8745, 0.8799], ["H", "2i", 0.4078, 0.4034, 0.1379], ["O", "2i", 0.001, 0.9102, 0.6275], ["O", "2i", 0.0503, 0.2501, 0.747], ["N", "2i", 0.28, 0.5604, 0.8575]], "relaxed_in": "r²SCAN+rVV10", "starting_structure": "a measured one from the Crystallography Open Database"}, "ground_state": {"method": "r²SCAN+rVV10", "program": "our DFT code", "energy_above_hull_meV_per_atom": 160, "magnetic_order": "none"}, "notes_on_the_results": {"notes": ["The remaining notes are on the crystal's structure and ground state.", "Its volume ends 6% smaller than in the measured structure from which it began. The calculation leaves out thermal and zero-point expansion."]}, "run_times": {"this_property": ["Our DFT code, r²SCAN+rVV10 single point with Bader charges (62 atoms, 90 k-points): 64 s on 16 vCPUs (Intel Xeon)."]}}